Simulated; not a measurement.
{"title": "A matched pair for the selective deposition of Ru: Ru(tmm)(CO)₃, with aniline as the inhibitor, on O-covered Ru and on SiO₂", "precursor": "Ru(tmm)(CO)₃ [tricarbonyl(trimethylenemethane)ruthenium]", "inhibitor": "aniline", "series": ["Selective deposition: Ru(tmm)(CO)₃ [tricarbonyl(trimethylenemethane)ruthenium], after aniline, on two surfaces. The first is each member in turn, and the second is amorphous SiO₂ with 4.1 OH per nm²"], "method": "Plane-wave PAW DFT, on periodic slabs. Learned potentials quenched any glass and proposed the poses and paths, and r²SCAN+rVV10 refined the lowest, so it gives the structures, bond lengths and charges. The other functionals' energies are single points on those structures, with hybrids only where the slab has a gap. A lower pose or path may exist, and only a few sorts of first reaction were searched. On a layer those were up to three sorts at what is left of the surface, and one attack on the inhibitor.", "known_errors": "Such calculations failed our test of whether they predict a measured selectivity. A kinetic rule, which we fixed beforehand, turned their energies into a call of growth on one surface, on the other, or with no selectivity. It was right for 22 of 50 published cases (44%), where always saying “no selectivity” is right for 25. Of the 25 selective cases it got 6 and had 3 backwards, and it called 9 of the other 25 selective. Where all the functionals agreed it was right for 19 of 38. On 24 further cases it got 11, as does that same guess. This tests the slabs, the energies and that rule together, and says nothing of any one energy's accuracy. The simpler comparisons of rates that are given here weren't tested themselves, and neither they nor the methods' agreement should be read as a forecast of whether or where a film grows. Each surface is one small, ideal patch, which is taken to stay as it is. A rate is that of the most reactive site that was found, however scarce, so a face with few such sites can seem as reactive as one with many. Steps, grain boundaries, dirt, later reactions, the precursor's decomposition in the gas and the growth of nuclei are left out, so a ratio of first steps' rates isn't a film's selectivity. This method's transition states missed our check against measurements: r²SCAN+rVV10 put 18 of 19, mostly of small molecules on silicon and metals, lower against the gas than experiments do, and was off by 0.38 eV on average (76% of their mean size, or 3.7 decades in a rate at 250 °C), and rev-vdW-DF2 by 0.30 eV (59%). A second check judged r²SCAN+rVV10's mean errors by pass marks that we fixed beforehand. Its measurements are mostly of small molecules, and its desorptions mostly of weakly bound ones, near 200 K. The 55 free-energy barriers to desorption from metals were 22% off, mostly too high, which passes, but is no better than guessing one value for all (rev-vdW-DF2 was 30% off, mostly too low, and misses). Without Au and Ag r²SCAN+rVV10's error is 32%, which would miss. The 31 on bare oxides and graphite were 18% off, which passes (rev-vdW-DF2 was 29% off, and misses). The 20 prefactors of desorption were 1.5 decades off, mostly too high, which only just passes, but is no better than guessing one value for all. The 16 free-energy barriers to a first reaction on metals were 26% off, mostly too low, which misses (rev-vdW-DF2 was 26% off, mostly too low, and misses). The 14 free-energy barriers to a layer's decomposition on metals were 51% off, mostly too high, which misses, and is no better than guessing one value for all (rev-vdW-DF2 was 50% off, and misses). The worst was four times too high, in a perfect layer that left its fragments no free site, and 3 more layers gave no value. The 10 chances that a precursor reacts at a collision were 4.2 decades off, too high in 8, which misses, and is no better than guessing one value for all (rev-vdW-DF2 was 4.0 decades off, too high in 8, and misses). About half of those references are our estimates from the dose that saturates a face, whereas the calculation is for its best site. The 12 chances that H₂ or CH₄ reacts at a collision with a metal were 1.6 decades off, too high in 12, which passes (rev-vdW-DF2 was 1.0 decades off, too high in 10, and passes). The 43 full layers' densities were 27% off, which misses. On metals the outcome was right for 42 of 43 molecules that react on heating, and 18 of 27 that leave whole, which misses. Another 5 of its slowest cases hadn't ended. No rate was checked for a precursor of Mo, Ru or Hf, on a native oxide, or for any precursor on a layer. The SiO₂ slab isn't in its lowest form. The values here count from the slab as it was prepared, unless they say otherwise.", "definitions": "Energies are electronic ones, in eV, with no zero-point term. A binding energy, a top and a reaction energy count from the surface and the molecule apart, and are negative where they lie lower. A reaction's top is its highest saddle, or what stands in for one, and its products may lie higher still. Its barrier is that top above the whole molecule's bound state, as it's given. No barrier was searched between that state and the gas or a path's start, so the desorption barrier is taken as the binding's size. A reaction's values are those of the site where its path was followed, and its product may lie lower at another. A table of the fastest reaction's rates takes each method's own fastest at each temperature. But on a layer each reaction's way in from the gas was followed too, and gives the top where it's the harder step. A star marks what is bound to the surface, and ·H a molecule or ligand that has taken up a hydrogen.", "rates": {"about": "Rates are by transition-state theory, from each named method's energies on r²SCAN+rVV10's structures, with a value for each temperature. The spread is the range of the methods' logarithms. rev-vdW-DF2 and optB88-vdW are close kin, so their agreement shows little. Gases are ideal, with their translation, rigid rotation, symmetry number and spin. Calculated vibrations are r²SCAN+rVV10's harmonic ones, of the whole molecule and of the surface's light atoms that it engages. A small imaginary one counts as real, and any under 50 cm⁻¹ is raised to that. Estimated vibrations come from a rule of ours, which turns a gas's rigid motions into soft vibrations and is fitted to calculated ones, so their prefactors are only typical ones. On 919 calculated states, most of them outside that fit, it misses the free energy's thermal part by 12% on average (about 13-fold in a rate at 280 °C), and by far more with bulky ligands, so it's shifted to match a like calculated state where there is one. For a bulky precursor that is bonded or reacting on an insulator's layer, that shift instead comes from fits of ours to how tightly its structure is held, made on about 4,000 calculated states. With each face left out in turn, they miss those states' thermal part by 5% on average (about threefold in a rate at 250 °C). They're less sure in the most crowded states, and at a top that is no saddle. On a conductor's layer the same fits are used, and are less sure, since they were made on insulators. They're corrected there by half of their mean miss on the clean face, for that precursor or else for others. Every site is taken to cover 0.2 nm², to match the calculated one, to ignore its neighbours and to trap each molecule that strikes it while it's empty. Desorption follows from that by detailed balance. “At once” marks a constant over kT/h, about 10¹³ s⁻¹, where this theory fails and no spread is given. A reaction's rate is how fast an unreacted site is converted for good, if that were its only reaction. A product can fall back until its by-product leaves, or until a further step uses it up, which is assumed to take a second. Only the time that a site spends unreacted is counted, so a rate can exceed that step's. An H atom that splits off an arriving molecule on a metal is assumed not to return. The rate includes the wait for a molecule, so it can't exceed the collisions, and methods that all reach that limit may still differ on the barrier. Tunnelling, other conformers and a weakly bound molecule's free gliding are left out, so the spread isn't the whole error. These are single steps on an ideal face, and not rates of growth.", "celsius": [150, 250, 350], "pressures_Pa": {"precursor": 10, "inhibitor": 100}}, "surfaces": {"O-covered Ru": {"is": "Ru(0001), with a quarter layer of O in hcp hollows (2×2)", "work_function_eV": {"r²SCAN+rVV10": 5.29}}, "SiO₂": {"is": "amorphous SiO₂ with 4.1 OH per nm²", "note": "This is one patch of 1.5 nm² of one glass, whose sites differ from each other and from other patches'. It has strained small rings, and hollows about 5 Å deep.", "its_form_here": "These are the values of another form of the surface, 0.02 eV below the prepared one in r²SCAN+rVV10, to which it relaxed once a molecule was taken off.", "slab's_band_edges_from_the_vacuum_eV": {"r²SCAN+rVV10": {"highest_filled": -7.92, "lowest_empty": -1.73}, "HSE06-D3(BJ)": {"highest_filled": -8.86, "lowest_empty": -1.55}}}}, "precursor_on_the_clean_surfaces": {"O-covered Ru": {"cell": "1.01 nm², 68 atoms before the gas, 3×3 k-points and 540 eV", "whole_molecule": {"held_by": "9 bonds between its C and the face's Ru, 3 bonds between its Ru and the face's Ru and 3 bonds between its O and the face's Ru", "shortest_distances_Å": {"its C to the face's Ru": 2.17, "its Ru to the face's Ru": 2.71, "its O to the face's Ru": 2.16}, "its_most_stretched_bond": "C–O, by 8%", "bader_charge_of_the_bound_molecule_e": -1.22, "binding_energy_eV": {"r²SCAN+rVV10": -3.38, "rev-vdW-DF2": -2.79, "optB88-vdW": -2.49, "spread": "0.89 eV (26%)"}, "vibrations": "calculated", "desorption": {"log10_prefactor_per_second_at_250_C": 20.7, "log10_rate_constant_per_second": {"r²SCAN+rVV10": [-19.3, -11.6, -6.4], "rev-vdW-DF2": [-12.2, -5.9, -1.6], "optB88-vdW": [-8.6, -3.0, 0.8], "spread": [10.7, 8.6, 7.2]}}}, "fastest_reaction_by_r²SCAN+rVV10_at_250_C": {"equation": "Ru(tmm)(CO)₃ → C₇H₅O₃Ru* + H*, by C–H scission, on the face's metal atoms", "doubts": ["Some of these results are doubtful; see the notes after them."], "sort": "scission of one of its C–H bonds on the face's metal atoms", "lengths_at_its_top_Å": {"C–H, parting": 1.64}, "bader_charge_of_the_gas's_atoms_at_its_end_e": -1.11, "reaction_energy_eV": {"r²SCAN+rVV10": -2.56, "rev-vdW-DF2": -2.05, "optB88-vdW": -1.79, "spread": "0.77 eV (30%)"}, "vibrations": "calculated", "log10_prefactor_per_second_at_250_C": 14.1, "notes_on_the_results": {"doubts": ["By r²SCAN+rVV10 at 250 °C its H could return within a second, so its rate holds only if that H is carried off.", "Its reaction energy is that of a lower form of the product, to which no way was calculated."]}}, "other_reactions": [{"equation": "Ru(tmm)(CO)₃ → Ru(tmm)(CO)₂* + CO*", "r²SCAN+rVV10": {"reaction_energy_eV": -3.43}, "notes_on_the_results": {"doubts": ["At 250 °C its product mostly falls back."]}}]}, "SiO₂": {"cell": "1.45 nm², 101 atoms before the gas, 1×1 k-points and 540 eV", "whole_molecule": {"held_by": "1 hydrogen bond between its O and the face's H", "shortest_distances_Å": {"its O to the face's H": 2.04}, "bader_charge_of_the_bound_molecule_e": 0.04, "binding_energy_eV": {"r²SCAN+rVV10": -0.86, "rev-vdW-DF2": -0.73, "optB88-vdW": -1.06, "HSE06-D3(BJ)": -0.93, "ωB97M-V": -0.89, "spread": "0.33 eV (38%)"}, "vibrations": "calculated", "desorption": {"log10_prefactor_per_second_at_250_C": 17.6, "log10_rate_constant_per_second": {"r²SCAN+rVV10": [8.8, 10.5, 11.6], "rev-vdW-DF2": [10.3, 11.7, 12.7], "optB88-vdW": [6.3, 8.5, 9.9], "HSE06-D3(BJ)": [7.9, 9.8, 11.0], "ωB97M-V": [8.4, 10.2, 11.4], "spread": [4.0, 3.2, 2.8]}}}, "fastest_reaction_by_r²SCAN+rVV10_at_250_C": {"equation": "O–H* + Ru(tmm)(CO)₃ → O–Ru(CO)₃(tmm·H)*", "doubts": ["Some of these results are doubtful; see the notes after them."], "sort": "addition of the face's O–H to its tmm ligand and its Ru", "lengths_at_its_top_Å": {"O–H, parting": 1.51, "H–C, forming": 1.3, "Ru–O, forming": 3.41}, "bader_charge_of_the_gas's_atoms_at_its_end_e": 0.73, "reaction_energy_eV": {"r²SCAN+rVV10": -1.23, "rev-vdW-DF2": -1.05, "optB88-vdW": -1.39, "HSE06-D3(BJ)": -1.19, "ωB97M-V": -1.33, "spread": "0.34 eV (28%)"}, "vibrations": "calculated", "log10_prefactor_per_second_at_250_C": 12.0, "notes_on_the_results": {"doubts": ["By r²SCAN+rVV10 at 250 °C its product mostly falls back, so its rate rests on the assumed further step, and would be higher if that is quicker.", "Its reaction energy is that of a lower form of the product, to which no way was calculated."]}}, "other_reactions": [{"equation": "Ru(tmm)(CO)₃ → Ru(tmm)(CO)₂* + CO", "doubts": ["Some of these results are doubtful; see the notes after them."], "r²SCAN+rVV10": {"reaction_energy_with_the_by_product_in_the_gas_eV": 0.93}, "notes_on_the_results": {"doubts": ["Its saddle is very loose, or another motion's."]}}]}}, "inhibitor_on_the_clean_surfaces": {"O-covered Ru": {"cell": "1.01 nm², 68 atoms before the gas, 3×3 k-points and 540 eV", "whole_molecule": {"held_by": "1 bond between its N and the face's Ru", "shortest_distances_Å": {"its N to the face's Ru": 2.24}, "bader_charge_of_the_bound_molecule_e": 0.17, "binding_energy_eV": {"r²SCAN+rVV10": -1.77, "rev-vdW-DF2": -1.55, "optB88-vdW": -1.64, "spread": "0.22 eV (12%)"}, "vibrations": "calculated", "desorption": {"log10_prefactor_per_second_at_250_C": 17.9, "log10_rate_constant_per_second": {"r²SCAN+rVV10": [-1.8, 2.0, 4.5], "rev-vdW-DF2": [0.9, 4.2, 6.4], "optB88-vdW": [-0.2, 3.2, 5.6], "spread": [2.7, 2.2, 1.9]}}}, "fastest_reaction_by_r²SCAN+rVV10_at_250_C": {"equation": "aniline → NHPh* + H*, by N–H scission, with the H going to the face's O", "doubts": ["Some of these results are doubtful; see the notes after them."], "sort": "scission of its N–H bond at the face's O", "lengths_at_its_top_Å": {"N–H, parting": 3.76, "H–O, forming": 0.96}, "bader_charge_of_the_gas's_atoms_at_its_end_e": 0.28, "reaction_energy_eV": {"r²SCAN+rVV10": -1.05, "rev-vdW-DF2": -0.84, "optB88-vdW": -0.83, "spread": "0.22 eV (21%)"}, "vibrations": "calculated and estimated", "log10_prefactor_per_second_at_250_C": 12.6, "notes_on_the_results": {"doubts": ["By r²SCAN+rVV10 at 250 °C its H could return within a second, so its rate holds only if that H is carried off.", "Its saddle is very loose, or another motion's."]}}, "other_reactions": [{"equation": "aniline → C₆H₆N* + H*, by C–H scission, on the face's metal atoms", "doubts": ["Some of these results are doubtful; see the notes after them."], "r²SCAN+rVV10": {"reaction_energy_eV": -1.18}, "notes_on_the_results": {"doubts": ["Its reaction energy is that of a lower form of the product, to which no way was calculated."]}}, {"equation": "aniline → C₆H₇N*, with new covalent bonds", "doubts": ["Some of these results are doubtful; see the notes after them."], "r²SCAN+rVV10": {"reaction_energy_eV": -1.77}, "notes_on_the_results": {"doubts": ["At 250 °C its product mostly falls back.", "Its reaction energy is that of a lower form of the product, to which no way was calculated."]}}, {"equation": "aniline → NHPh* + H*, by N–H scission, on the face's metal atoms", "r²SCAN+rVV10": {"reaction_energy_eV": -1.06}}]}, "SiO₂": {"cell": "1.45 nm², 101 atoms before the gas, 1×1 k-points and 540 eV", "whole_molecule": {"held_by": "1 hydrogen bond between its N and the face's H", "shortest_distances_Å": {"its N to the face's H": 1.73}, "bader_charge_of_the_bound_molecule_e": 0.11, "binding_energy_eV": {"r²SCAN+rVV10": -1.13, "rev-vdW-DF2": -1.03, "optB88-vdW": -1.3, "HSE06-D3(BJ)": -1.16, "ωB97M-V": -1.17, "spread": "0.27 eV (24%)"}, "vibrations": "calculated", "desorption": {"log10_prefactor_per_second_at_250_C": 17.4, "log10_rate_constant_per_second": {"r²SCAN+rVV10": [5.1, 7.5, 9.0], "rev-vdW-DF2": [6.3, 8.5, 9.9], "optB88-vdW": [3.1, 5.8, 7.7], "HSE06-D3(BJ)": [4.7, 7.2, 8.8], "ωB97M-V": [4.7, 7.1, 8.7], "spread": [3.2, 2.7, 2.2]}}}, "fastest_reaction_by_r²SCAN+rVV10_at_250_C": {"equation": "OH* + aniline → NHPh* + H₂O", "doubts": ["Some of these results are doubtful; see the notes after them."], "sort": "condensation of its N–H with the face's O–H group", "lengths_at_its_top_Å": {"N–H, parting": 1.34, "O–H, parting": 1.34, "Si–N, forming": 1.85, "H–O, forming": 1.18}, "desorption_barrier_of_the_by_product_eV": {"r²SCAN+rVV10": 0.5, "rev-vdW-DF2": 0.38, "optB88-vdW": 0.46, "HSE06-D3(BJ)": 0.39, "ωB97M-V": 0.47, "spread": "0.12 eV (24%)"}, "vibrations": "calculated", "log10_prefactor_per_second_at_250_C": 11.8, "notes_on_the_results": {"doubts": ["An approximate top stands in for its transition state, so its rate is rough.", "Its top is a saddle that a separate search of ours found, and wasn't converged again here."]}}, "other_reactions": [{"equation": "aniline → NHPh* + H*, by N–H scission, opening one of the face's Si–O bonds", "r²SCAN+rVV10": {"reaction_energy_eV": -0.46}, "notes_on_the_results": {"doubts": ["At 250 °C its product mostly falls back."]}}]}}, "inhibitor_layers": {"O-covered Ru": {"form": "a layer of C₆H₆N from aniline, held by N–Ru and C–Ru bonds (aniline → C₆H₆N* + ½ H₂)", "molecules_in_the_cell": 7, "molecules_per_nm2": 4.0, "height_Å": 4.9, "bonds_to_the_face": {"N–Ru": {"for_each_molecule": 2.0, "mean_Å": 2.13}, "C–Ru": {"for_each_molecule": 0.6, "mean_Å": 2.5}}, "share_of_the_face_hidden_from_above": 0.94, "widest_opening_from_above_Å": 1.1, "widest_opening_with_one_missing_Å": 4.4, "energy_of_adding_the_first_eV": {"r²SCAN+rVV10": -1.16, "rev-vdW-DF2": -0.96, "optB88-vdW": -0.98, "spread": "0.20 eV (17%)"}}, "SiO₂": {"form": "a layer of C₆H₆N from aniline, held by N–Si bonds, in place of some of the face's OH (aniline + OH* → C₆H₆N* + H₂O)", "molecules_in_the_cell": 5, "molecules_per_nm2": 3.4, "height_Å": 3.9, "bonds_to_the_face": {"N–Si": {"mean_Å": 1.7}}, "hydrogen_bonds": {"the face's O–H to its N": {"for_each_molecule": 0.2, "mean_Å": 1.78}, "its N–H to the face's O": {"for_each_molecule": 0.2, "mean_Å": 2.17}}, "share_of_the_face_hidden_from_above": 0.81, "widest_opening_from_above_Å": 3.2, "widest_opening_with_one_missing_Å": 4.3, "energy_of_adding_the_first_eV": {"r²SCAN+rVV10": 0.11, "rev-vdW-DF2": 0.12, "optB88-vdW": -0.07, "HSE06-D3(BJ)": -0.05, "ωB97M-V": 0.0, "spread": "0.19 eV (173%)"}, "notes_on_the_results": {"doubts": ["By r²SCAN+rVV10 this form wouldn't be taken up in 100 s at 100 Pa and then stay for a second, between 100 and 300 °C, so the layer may not form.", "At 200 °C, with the inhibitor at 100 Pa and what it gives off at 0.1 Pa, this layer's free energy is about 0.4 eV a cell above that of a layer of 1 molecule, by r²SCAN+rVV10 and a lone molecule's thermal terms. So it would fill only with more of the inhibitor, or less of that gas."]}}}, "precursor_on_a_full_layer": {"O-covered Ru": {"cell": "1.76 nm², with 210 atoms in the slab and its layer, 2×2 k-points and a cutoff of 540 eV", "not_searched": ["No attack on the inhibitor was searched, since none of the usual sorts suits it and this precursor.", "The products of scission of its Ru–CO bond didn't keep their bonds as DFT relaxed them."], "whole_molecule": {"held_by": "no bond or hydrogen bond, going by distances", "shortest_distances_Å": {"its O to an inhibitor's H": 2.36}, "height_of_its_Ru_above_the_undisturbed_layer's_highest_heavy_atom_Å": 1.5, "bader_charge_of_the_bound_molecule_e": -0.04, "binding_energy_eV": {"r²SCAN+rVV10": -0.54, "rev-vdW-DF2": -0.37, "optB88-vdW": -0.63, "spread": "0.26 eV (48%)"}, "vibrations": "estimated", "desorption": {"log10_rate_constant_per_second": {"r²SCAN+rVV10": [12.5, "at once", "at once"], "rev-vdW-DF2": ["at once", "at once", "at once"], "optB88-vdW": [11.3, 12.6, "at once"]}}}, "fastest_reaction_by_r²SCAN+rVV10_at_250_C": {"equation": "Ru(tmm)(CO)₃ → C₇H₅O₃Ru* + H*, by C–H scission, on the face's metal atoms", "doubts": ["Some of these results are doubtful; see the notes after them."], "sort": "scission of one of its C–H bonds on the face's metal atoms", "lengths_at_its_top_Å": {"C–H, parting": 1.72}, "vibrations": "estimated", "log10_prefactor_per_second_at_250_C": 11.5, "notes_on_the_results": {"doubts": ["By r²SCAN+rVV10 at 250 °C its H could return within a second, so its rate holds only if that H is carried off.", "Its saddle wasn't followed down to the reactants and the products.", "The search moved inhibitors by up to 2.1 Å across the face, and the energies include that. No barrier to those moves was calculated, so the layer may block more than this shows.", "Other bonds changed too, or an inhibitor was pushed up, and the energies include that."]}}}, "SiO₂": "It wasn't calculated, since this layer isn't shown to stay at any of these temperatures, by any of the methods."}, "precursor_on_a_layer_with_one_molecule_missing": {"O-covered Ru": {"cell": "1.76 nm², with 197 atoms in the slab and its layer, 2×2 k-points and a cutoff of 540 eV", "not_searched": ["No further reaction was searched, since in the learned potential the precursor reacts freely with the face itself."], "whole_molecule": {"held_by": "no bond or hydrogen bond, going by distances", "shortest_distances_Å": {"its C to the face's O": 2.86}, "height_of_its_Ru_above_the_undisturbed_layer's_highest_heavy_atom_Å": 0.0, "bader_charge_of_the_bound_molecule_e": -0.04, "binding_energy_eV": {"r²SCAN+rVV10": -1.03, "rev-vdW-DF2": -0.82, "optB88-vdW": -1.14, "spread": "0.32 eV (31%)"}, "vibrations": "estimated", "desorption": {"log10_prefactor_per_second_at_250_C": 17.6, "log10_rate_constant_per_second": {"r²SCAN+rVV10": [6.6, 8.7, 10.1], "rev-vdW-DF2": [9.1, 10.7, 11.8], "optB88-vdW": [5.3, 7.7, 9.2], "spread": [3.8, 3.0, 2.6]}}}}, "SiO₂": "It wasn't calculated, since this layer isn't shown to stay at any of these temperatures, by any of the methods."}, "comparison": {"about": "These are calculated steps on ideal slabs, and no forecast of whether or where a film grows, even where the methods agree. A rule that we built on such steps called 22 of 50 published cases of selective deposition rightly (44%), where always saying “no selectivity” gets 25. What follows comes from the same states as the rates above. The precursor's uptake is how often an empty site gains it for at least a second. Where the bound molecule stays that long, every collision is assumed to count, less any that a calculated saddle before that state turns back. Otherwise it's the collisions times the chance of its likeliest reaction that leaves its central atom there. It has a range where a product can fall back or carry that atom off, or where the whole molecule, if it ignored its neighbours, would fill most sites but leaves within a second, as the further step that uses that state up takes a second or no time. Where r²SCAN+rVV10 has a by-product leave within that second, its calculated exit is the further step, and gives no range. By our own criterion the inhibitor stays where a lone molecule takes the layer's form within 100 s at 100 Pa, and then can't return to the gas within a second. A form that loses an H to a metal, or an acidic one to a bare metallic nitride's N or a metal's adsorbed O (whose hop to the metal is assumed), stays instead unless it's over 0.2 eV uphill in free energy, with that H adsorbed or gone as H₂ at 0.1 Pa, and always where we lack the H's energy. The layer is then taken to be complete, unless heat removes one of its molecules, or takes one over the top of a scission on a metal (other than a β hydrogen's), within a second, which may only thin it, and the precursor then has no rate. Nor has it where a form that wouldn't last crosses such a top, or loses one of two fragments other than H, sooner than it returns to the gas. Otherwise, where no form stays the surface is taken to be clean, though a few molecules may still break there, and where only another form does, whose layer wasn't calculated, the precursor has no rate. A layer is full by our own cut-off on what a further molecule gains, and a missing molecule's site is as it was before the inhibitor came. Further bonds, cross-links and reactions of a molecule's leftover ligands are left out, and only a few sorts of loss were searched. A form that has given off a by-product is assumed not to return, though on a hydroxylated oxide it might, by taking a neighbouring OH's proton.", "the_inhibitor's_fate": {"O-covered Ru": {"note": "These leave out its decomposition, which has no calculated rate.", "r²SCAN+rVV10": ["stays unless it decomposes", "stays unless it decomposes", "stays unless it decomposes"], "rev-vdW-DF2": ["stays unless it decomposes", "stays unless it decomposes", "stays unless it decomposes"], "optB88-vdW": ["stays unless it decomposes", "stays unless it decomposes", "stays unless it decomposes"]}, "SiO₂": {"r²SCAN+rVV10": ["reacts too slowly to stay", "reacts too slowly to stay", "reacts too slowly to stay"], "rev-vdW-DF2": ["reacts too slowly to stay", "reacts too slowly to stay", "reacts too slowly to stay"], "optB88-vdW": ["reacts too slowly to stay", "reacts too slowly to stay", "reacts too slowly to stay"], "HSE06-D3(BJ)": ["reacts too slowly to stay", "reacts too slowly to stay", "reacts too slowly to stay"], "ωB97M-V": ["reacts too slowly to stay", "reacts too slowly to stay", "reacts too slowly to stay"]}}, "log10_of_the_precursor's_uptake_on_O-covered Ru_over_that_on_SiO₂": {"without the inhibitor": {"r²SCAN+rVV10": [7.6, 8.0, "7.0 to 9.6"], "rev-vdW-DF2": [8.5, "7.9 to 9.6", "7.5 to 11.0"], "optB88-vdW": [4.5, "4.7 to 6.4", "4.8 to 8.3"], "spread": [4.0, 3.3, 2.7]}}, "at_250_C": {"the inhibitor": "By r²SCAN+rVV10, on O-covered Ru the inhibitor stays unless it decomposes, and on SiO₂ it reacts too slowly to stay. On O-covered Ru the layer's form lasts only if the H that it loses is carried off. On O-covered Ru no rate is given for the layer's loss by heat or H₂. On SiO₂ the inhibitor would react in about 10^4.9 s, so a longer dose or a slightly lower barrier would leave some of it. On SiO₂ the inhibitor's own barrier is rough, as its top is no saddle.", "without the inhibitor": "By r²SCAN+rVV10, on O-covered Ru the precursor binds by 3.4 eV and stays, and is assumed to be taken up at every collision, which is an upper limit, as any barrier on its way in is left out. On SiO₂ the precursor is taken up by reacting (O–H* + Ru(tmm)(CO)₃ → O–Ru(CO)₃(tmm·H)*), at about 10^-4 s⁻¹. Its calculated uptake is at least tenfold faster on O-covered Ru by all 3 methods."}}, "run_times": {"about": "Measured hours of all the calculations that this pair draws on, most of which other records share. A card is a GPU.", "programs": ["dft", "dft", "PET-MAD-S 1.6.0", "dft-python", "simple-dftd3 1.7"], "r²SCAN+rVV10": {"core_hours": 1634.35}, "rev-vdW-DF2": {"core_hours": 284.83}, "optB88-vdW": {"core_hours": 281.67}, "HSE06-D3(BJ)": {"core_hours": 3.92, "card_hours": 0.13}, "ωB97M-V": {"core_hours": 11.46, "card_hours": 0.27}, "searches, and other runs": {"core_hours": 667.16, "card_hours": 0.27}}}